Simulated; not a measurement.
{"step": "AlH(CH3)Cl* → AlHCl* + CH3*", "face": "Al₃Sc(111)", "about": "Part of a network of reactions for the thermal atomic layer deposition of Al3Sc on itself. The slab was cut from the crystal at rev-vdW-DF2's lattice (a = 4.094 Å), and is 7.3 Å thick, with its lowest 50% of atoms held and Al and Sc outermost. In rev-vdW-DF2 it had the lowest surface energy of 9 endings of 5 low-index faces that aren't polar, each in its smallest cell, at chemical potentials midway between those of the film's equilibria with its two neighbouring solids. In rev-vdW-DF2's tests of this slab with Cl, CO and an adatom, a finer k-mesh than the energies' moved an energy of adsorption by up to 0.03 eV (2.3%), a wider cell (where the site was the same) by 0.04 eV (2.8%), and more held layers by 0.11 eV (7.6%), where the percentages are of those energies' mean size.", "method": "Plane-wave PAW DFT in our DFT code. rev-vdW-DF2 made the structures and vibrations, from starts that learned potentials proposed, and r²SCAN+rVV10, optB88-vdW and RPBE are single points on those structures. optB88-vdW is close kin to rev-vdW-DF2, so their agreement shows little, and RPBE has no dispersion, so it binds large fragments too weakly. A star marks what is adsorbed. Each fragment is alone in its cell on a clean face, where a film that grows is crowded and rough. Energies are electronic, with no zero-point energy unless they say so. The slab is Al48Sc16, with its lowest 32 atoms held, in a cell of 1.16 nm² by 25 Å, with a dipole correction. Its k-mesh is 2×2 shifted for structures and 3×3 shifted for energies, which are extrapolated from a Gaussian smearing of 0.2 eV. Each energy had a search for lower electronic states. rev-vdW-DF2's also tested for a magnet, and the other methods have spin only where it found one. Wavenumbers are with the slab held still, so by the reduced mass the stretch of a bond to one of its atoms is too low, by up to about half where that atom is much the lighter. Reactants and products are each at their lowest found, and apart, from runs that aren't among those timed here. Free molecules and solids were relaxed in rev-vdW-DF2 too, in cells and meshes of their own, and each method has one cutoff for them and the slab. Atoms count as bonded within 1.22 times the sum of their covalent radii plus 0.1 Å, and hollows of different stacking aren't told apart.", "search": "The learned potential PET-MAD began 18 scans and 40 guesses with the bonds half made, and refined the lowest, which it also tried at 24 other places. Another learned potential climbed from 32 copies of the lowest tops. DFT tried 3 of the lowest paths, and a lower one may exist. Moves between sites and conformers are taken to be faster than the step. One calculator jumped between all these structures, which is the likely cause of any warning on its trajectory's energy.", "known_errors": ["Against 15 barriers of small molecules on Ru, Rh, Ir and NiAl, derived from measurements (three are those of functionals that match molecular beams, one of them RPBE), the mean absolute error was 0.41 eV (46% of the mean size) in rev-vdW-DF2, 0.50 (55%) in r²SCAN+rVV10, 0.35 (39%) in optB88-vdW and 0.16 (18%) in RPBE. On average rev-vdW-DF2 put the 7 from the gas 0.56 eV (77%) too low, the 5 splittings on the surface 0.29 eV (31%) too low and the 3 recombinations 0.28 eV (22%) too high. In rev-vdW-DF2, 29 differences between them of over 0.2 eV (0.87 on average) were 58% off, and 86% had the right sign. So rev-vdW-DF2 missed our pass mark (0.2 eV and 25%, with differences under 50% off and 85% right in sign). RPBE met it. Trends between faces are barely tested. No measured case had a halogen, a precursor or a large ligand, or was on Mo or a silicide.", "In all 26 whole reactions that were checked against tabulated enthalpies (of metal halides, carbonyls and RuO₄), all four methods put the way from the gaseous precursor to the film too far uphill, by a mean 1.6 to 1.9 eV a molecule (47% to 57% of the mean size). Their spread doesn't show this error, and how it's shared among the steps is unknown.", "A random 162 steps were searched again on PET-MAD alone, about three times as hard and from another seed. In rev-vdW-DF2 its top was over 0.1 eV lower (about 14% of a typical barrier) in 24, and that much higher in 11. Only 10 of the lower ones were converged saddles that lead to the products, and those were at most 0.5 eV lower.", "As a test of the program alone, VASP made r²SCAN+rVV10 single points on the same structures for 1099 steps of smaller fragments without spin. Its barriers differed from our DFT code's by a mean 0.004 eV (0.6% of their mean size), and by at most 0.03."], "outcome": "The top is a saddle that was converged on DFT's forces, with a negative curvature along its mode. DFT relaxations from its two sides gave the structures before and after it. Those could stop at 0.05 eV/Å, so either may be a shelf and no true minimum.", "top_above_the_reactants_eV": {"rev-vdW-DF2": 0.7, "r²SCAN+rVV10": 0.72, "optB88-vdW": 0.73, "RPBE": 0.75, "range": "0.05 eV, 7% of their mean size (0.03 eV without RPBE)"}, "top_above_the_free_molecule_eV": {"rev-vdW-DF2": -1.01, "r²SCAN+rVV10": -1.15, "optB88-vdW": -0.99, "RPBE": -0.27, "range": "0.88 eV, 103% of their mean size (0.16 eV without RPBE)", "signs": "agree"}, "reaction_energy_eV": {"rev-vdW-DF2": 0.09, "r²SCAN+rVV10": 0.1, "optB88-vdW": 0.12, "RPBE": 0.17, "range": "0.08 eV, 67% of their mean size (0.03 eV without RPBE)", "signs": "agree"}, "rates": {"about": "By transition-state theory, at kT/h over the highest in free energy of the top and the two sides, with no tunnelling, diffusion or count of equivalent paths. Where two fragments meet, a constant is per site, and is to be multiplied by both coverages. The adsorbate's atoms vibrate harmonically on a rigid slab, with imaginary modes and those under 50 cm⁻¹ raised to that, which understates the entropy of what is loosely bound.", "°C": [200, 300, 400], "forward": {"rev-vdW-DF2_zero_point_change_to_the_top_eV": -0.03, "rev-vdW-DF2_prefactor_over_the_top_at_300_°C_per_s": "1.8e+12", "log10_rate_constant_per_s": {"rev-vdW-DF2": [5.1, 6.4, 7.3], "r²SCAN+rVV10": [4.9, 6.2, 7.1], "optB88-vdW": [4.8, 6.1, 7.1], "RPBE": [4.5, 5.9, 6.9], "range": [0.6, 0.5, 0.4], "range_without_RPBE": [0.3, 0.3, 0.2]}}, "backward": {"rev-vdW-DF2_zero_point_change_to_the_top_eV": -0.03, "rev-vdW-DF2_prefactor_over_the_top_at_300_°C_per_s": "5.0e+12", "log10_rate_constant_per_s": {"rev-vdW-DF2": [6.5, 7.6, 8.4], "r²SCAN+rVV10": [6.4, 7.5, 8.3], "optB88-vdW": [6.5, 7.6, 8.4], "RPBE": [6.8, 7.8, 8.6], "range": [0.4, 0.3, 0.3], "range_without_RPBE": [0.1, 0.1, 0.1]}}, "from_the_gas": {"about": "Of an ideal gas that is trapped at every collision, and then either leaves or takes this step, on 15 sites a nm².", "collisions_per_site_and_s_at_10_Pa": [9100.0, 8300.0, 7600.0], "log10_chance_per_collision": {"rev-vdW-DF2": [0.0, 0.0, 0.0], "r²SCAN+rVV10": [0.0, 0.0, 0.0], "optB88-vdW": [0.0, 0.0, 0.0], "RPBE": [-2.6, -2.9, -3.2], "range": [2.6, 2.9, 3.2], "range_without_RPBE": [0.0, 0.0, 0.0]}}}, "in_rev-vdW-DF2": {"apart": {"AlH(CH3)Cl*": "Al to 2 Al and 1 Sc; Cl to 1 Sc; H to 1 Al", "AlHCl*": "Al to 2 Al and 1 Sc; H to 1 Sc", "CH3*": "C to 1 Al and 1 Sc; H to 1 Sc"}, "along_the_path": {"before": {"eV_against_the_top_on_the_structures_mesh": -0.71, "parting_Al1–C2_Å": 1.96, "bonded": "Al to 2 Al and 1 Sc; Cl to 1 Al; H to 1 Sc"}, "top": {"eV_against_the_top_on_the_structures_mesh": 0.0, "parting_Al1–C2_Å": 2.4, "bonded": "Al to 2 Al and 1 Sc; C to 1 Al; H to 1 Sc"}, "after": {"eV_against_the_top_on_the_structures_mesh": -0.63, "parting_Al1–C2_Å": 4.28, "bonded": "Al to 2 Al and 1 Sc; C to 1 Al and 1 Sc; H to 1 Sc (×2)"}}, "at_the_top": {"bonds_to_the_slab_Å": {"Al1–Al(s)": [2.63, 2.75], "Al1–Sc(s)": [2.75], "C2–Al(s)": [2.17], "H7–Sc(s)": [2.06]}, "own_bonds_Å": {"Al1–C2": 2.4, "C2–H3": 1.11, "C2–H4": 1.11, "C2–H5": 1.1, "Al1–Cl6": 2.12, "Al1–H7": 1.67}, "bader_charge_e": -1.06, "bader_charges_e": {"Al1": 1.28, "C2": -0.82, "H3": -0.01, "H4": 0.02, "H5": 0.03, "Cl6": -0.81, "H7": -0.74}, "work_function_eV": {"clean": 4.43, "with_it": 4.73}, "d_band_centre_of_the_bonded_atoms_when_clean_eV": 1.95, "largest_move_of_a_slab_atom_Å": 0.14, "wavenumbers_cm-1": "205i 51 56 121 133 159 206 215 330 431 484 519 607 1043 1182 1360 1395 1495 2835 2885 2975", "structure_Å": "Al1 0.00 0.00 2.04; C2 -1.85 -1.52 2.21; H3 -2.76 -2.17 2.16; H4 -2.18 -0.75 2.93; H5 -1.08 -2.15 2.68; Cl6 0.79 -0.36 3.98; H7 -0.56 1.56 1.87; Sc(s) -0.30 1.61 -0.17; Al(s) -1.77 -0.89 0.13; Al(s) 1.22 -0.90 -0.11"}}, "notes": ["No barrier was sought between the gas and its adsorbed state."], "run_times": ["a search for a fragment's poses with the learned potential PET-MAD (71 atoms): 476 s on 16 vCPUs (AMD EPYC).", "a search for a step's saddles with the learned potential PET-MAD (71 atoms): 1,206 s on 16 vCPUs (AMD EPYC).", "rev-vdW-DF2 search for a saddle and its ends in our DFT code, with the learned potential PET-MAD choosing the steps, 2 runs (71 atoms): 510 to 516 s each on 16 vCPUs (AMD EPYC).", "rev-vdW-DF2 relaxation of a slab in our DFT code (64 atoms): 17 s on 16 vCPUs (AMD EPYC).", "rev-vdW-DF2 single point on a slab in our DFT code, with a search for lower electronic states, 3 runs (64 to 71 atoms): 14 to 216 s each on 16 vCPUs (AMD EPYC).", "r²SCAN+rVV10 single point on a slab in our DFT code, with a search for lower electronic states, 2 runs (64 to 71 atoms): 59 to 109 s each on 16 vCPUs (AMD EPYC).", "optB88-vdW single point on a slab in our DFT code, with a search for lower electronic states, 2 runs (64 to 71 atoms): 23 to 37 s each on 16 vCPUs (AMD EPYC).", "RPBE single point on a slab in our DFT code, with a search for lower electronic states, 2 runs (64 to 71 atoms): 12 to 21 s each on 16 vCPUs (AMD EPYC).", "searches for saddles and their ends with a learned potential, and not DFT (71 atoms): 31 s on one shared H100.", "rev-vdW-DF2 force constants of an adsorbate by finite differences in our DFT code, 2 runs (71 atoms): 207 to 217 s each on 16 vCPUs (AMD EPYC)."]}